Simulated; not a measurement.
{"subject": "Segregation of Hf to the coincidence interface of Ru(0001) with Al-terminated α-Al2O3(0001)", "series": ["Guests at the coincidence interface of Ru(0001) with Al-terminated α-Al2O3(0001), in which the guest changes", "Hf at the interfaces of Ru (hcp), in which the other material or the faces that meet changes"], "method": "Plane-wave PAW r²SCAN, at a cutoff of 540 eV, with no spin–orbit coupling, zero-point energy or entropy. The periodic cell has 164 sites and one guest for every 0.76 nm² of the interface, 9.4 Å from its images. Its size is fixed, and its second interface, whose atoms are held, is 14.9 Å away across the Ru. The learned potential PET-MAD proposed forms at the interface from 19 starts. r²SCAN relaxed 4 of those forms, mostly the likeliest to be lowest. The perfect crystal, in a cell of 96 sites, was searched likewise. The starts had the guest both on sites and in holes, and an atom that it replaces goes to the perfect crystal. A guest beside a vacancy wasn't tried, and a large one may lie lower there. Nor was it tried on the sites of the Al2O3 or inside that, where it may lie lower. Relaxations ran to 0.015 eV/Å, looser than the program's default, on 6 k-points with a Gaussian smearing of 0.25 eV. Each energy is a single point on 31 k-points, at a smearing of 0.15 eV, with a search for lower electronic states, extrapolated to no smearing. In those the program solves a few k-points and interpolates to the rest, which isn't its default, and the search's trials take a coarser mesh. The other cells' meshes are about as dense. The other methods are such single points on r²SCAN's lowest structures, scaled to their own volume of Ru: PBEsol (510 eV, lengths × 0.9954) and RPBE (510 eV, lengths × 1.0116). Neighbours are an element's atoms up to 1.25 times as far as its nearest. A segregation energy is a form's energy less that of the guest's lowest form in the perfect crystal, so a negative one means that the interface binds it. Whether the guest would dissolve or precipitate isn't tested.", "known_errors": "In our tests on 6 cases at interfaces, twice the area moved the lowest segregation energy by 0.04 eV on average (8% of the mean size, and at most 0.11 eV), and the change in the work of separation by 0.07 eV on average (8% of the mean size, and at most 0.18 eV). Harder searches on other potentials found a form over 0.05 eV lower, in the bulk or at the interface, in none of 20 random cases, and on the faces in 4 of 20. None of those tests had a compound wire or SiO2. ", "lab_check": "Too few measurements could be compared to pass or fail our segregation energies at interfaces. Against the only one, a loosely measured enthalpy at Al's interface with Al₂O₃, r²SCAN bound the guest too weakly, by 57% of the measured size.", "clean_interface": {"method": "r²SCAN", "surface_cells_of_wire_and_partner": [3, 1], "angle_between_their_shortest_lattice_vectors_deg": 30.0, "wire_strain_percent": 0, "partner_principal_strains_percent": [-1.6, -1.6], "wire_thickness_A": 14.9, "partner_thickness_A": 9.7, "wire_atoms_in_a_full_layer": 12, "wire_atoms_added_at_the_interface": 0, "wires_outer_layers": [{"atoms": 12, "spacing_from_the_partners_first_layer_A": 1.98}], "pairs_across_the_interface": {"Ru-Al": {"shortest_A": 2.57, "within_3.2_A": {"pairs_per_nm2": 15.8, "mean_A": 2.57}}, "Ru-O": {"shortest_A": 2.3, "within_2.54_A": {"pairs_per_nm2": 15.8, "mean_A": 2.3}}}, "work_of_separation_J_m2": 1.55, "work_of_parting_one_layer_within_the_wire_J_m2": 6.49, "found_by": "learned potentials' searches over translations and the number of the wire's atoms, with the lowest forms relaxed in r²SCAN. The orientation and termination were chosen, and the interface was kept sharp.", "works_between_the_materials": "They're of this form in a slab with the oxide's far face bare, since a second interface raises them."}, "doubts": ["Some of these results are doubtful; see the notes after them."], "in_the_perfect_crystal": [{"form": "in place of Ru", "r²SCAN": {"site_without_the_guest": {"neighbours": "12 Ru at a mean 2.67 Å", "Voronoi_volume_A3": 13.5}, "guest_to_neighbours_A": {"Ru": [2.71, 2.71, 2.71, 2.71, 2.71, 2.71, 2.76, 2.76, 2.76, 2.76, 2.76, 2.76]}, "guest_Voronoi_volume_A3": 14.4, "largest_move_of_the_host_A": 0.06, "guest_Bader_charge_e": 1.61}}], "at_the_interface": [{"form": "in place of Ru, 3.0 Å from the plane", "such_places_per_nm2": 5.26, "r²SCAN": {"site_without_the_guest": {"neighbours": "12 Ru at a mean 2.66 Å", "Voronoi_volume_A3": 13.4}, "guest_to_neighbours_A": {"Ru": [2.66, 2.66, 2.66, 2.75, 2.75, 2.75, 2.75, 2.75, 2.75, 2.77, 2.77, 2.77]}, "guest_Voronoi_volume_A3": 14.4, "largest_move_of_the_host_A": 0.11, "guest_Bader_charge_e": 1.65, "segregation_energy_eV": -0.39}}, {"form": "in place of Ru, 3.0 Å from the plane", "such_places_per_nm2": 5.26, "r²SCAN": {"site_without_the_guest": {"neighbours": "12 Ru at a mean 2.65 Å", "Voronoi_volume_A3": 13.2}, "guest_to_neighbours_A": {"Ru": [2.61, 2.62, 2.62, 2.73, 2.73, 2.73, 2.75, 2.75, 2.75, 2.75, 2.75, 2.75]}, "guest_Voronoi_volume_A3": 14.0, "largest_move_of_the_host_A": 0.08, "guest_Bader_charge_e": 1.62, "segregation_energy_eV": -0.17}}, {"form": "in place of Ru, 3.0 Å from the plane", "such_places_per_nm2": 5.26, "r²SCAN": {"site_without_the_guest": {"neighbours": "12 Ru at a mean 2.65 Å", "Voronoi_volume_A3": 13.2}, "guest_to_neighbours_A": {"Ru": [2.62, 2.62, 2.62, 2.73, 2.73, 2.73, 2.75, 2.75, 2.75, 2.75, 2.75, 2.75]}, "guest_Voronoi_volume_A3": 14.1, "largest_move_of_the_host_A": 0.09, "guest_Bader_charge_e": 1.62, "segregation_energy_eV": -0.12}}], "lowest_form": {"segregation_energy_eV": {"r²SCAN": -0.39, "PBEsol": -0.34, "RPBE": -0.31}, "agreement": "The methods agree on the sign. In r²SCAN, PBEsol and RPBE the interface binds the guest. They span 0.08 eV, or 21% of the largest."}, "cohesion": {"method": "The cell is parted between its two materials by 13 Å of vacuum, with a dipole correction, and relaxed. The change in the work of separation is the guest's energy on the faces less that in its lowest form at the interface (Rice and Wang's measure), so a positive one strengthens it and a negative one embrittles it. This is ideal brittle parting, with no plasticity, and it matters only as far as the guest gathers there. r²SCAN relaxed 2 of the potential's forms on the faces. The two materials stay joined at the cell's second interface.", "lab_check": "This sort missed its lab check, of the sign of a guest's effect on adhesion. With the guest in the lowest form that counted on either face, r²SCAN (in some cases r²SCAN+rVV10) had the right sign in 12 of 13 cases where it lowers a measured adhesion, and in 6 of 11 where it raises one (3 of 11 before we found values on oxides' faces unsound, and stopped counting them). With the guest kept on the wire's face those were 9 of 13 and 9 of 11. Most of the measurements are loose, and a bare face can be far more reactive than a real one.", "with_the_guest_on_the_face_of_the_wire": {"form": "in place of Ru, 0.3 Å beyond the outermost plane of the face of Ru", "r²SCAN": {"site_without_the_guest": {"neighbours": "9 Ru at a mean 2.66 Å"}, "guest_off_that_site_A": 0.32, "guest_to_neighbours_A": {"Ru": [2.78, 2.78, 2.78, 2.78, 2.79, 2.79, 2.84, 2.84, 2.84]}, "largest_move_of_the_host_A": 0.07, "guest_Bader_charge_e": 1.53, "change_in_work_function_eV": -0.17, "segregation_energy_eV": -1.08}, "change_in_work_of_separation_eV_per_guest": {"r²SCAN": -0.69, "PBEsol": -0.9, "RPBE": -0.67}, "at_this_coverage": {"r²SCAN": {"J_m2": -0.15, "percent_of_the_clean_work": -9.4}}, "agreement": "The methods agree on the sign. In r²SCAN, PBEsol and RPBE it lowers the work of this parting, which may not be the easiest. They span 0.23 eV, or 26% of the largest."}, "with_the_guest_on_the_face_of_the_other_material": "No value is given. In this cell a guest there can trade electrons with the wire, through the second interface, which it couldn't once they were parted. "}, "structure": {"about": "The lowest form at the interface, relaxed in r²SCAN, in Å, from the guest outwards. The interface is normal to z.", "cell": [[8.113, 4.684, 0.0], [-8.113, 4.684, 0.0], [0.0, 0.0, 24.559]], "atoms": "Hf 0.00 0.00 0.00; Ru -1.49 -0.86 2.03; Ru 0.00 1.72 2.03; Ru 1.49 -0.86 2.03; Ru -2.75 0.01 -0.09; Ru -1.37 -2.38 -0.09; Ru 1.37 -2.38 -0.09; Ru -1.38 2.38 -0.09; Ru 1.38 2.38 -0.09; Ru 2.75 0.01 -0.09; Ru 0.00 1.59 -2.27; Ru 1.37 -0.79 -2.27; Ru -1.37 -0.79 -2.27; Ru -2.63 1.52 1.96; Ru 0.01 -3.04 1.96; Ru 2.63 1.52 1.96; Ru -2.70 1.56 -2.23; Ru 2.70 1.56 -2.23; Ru 0.00 -3.12 -2.23; Al 0.00 0.00 3.90; Ru 0.00 0.00 -4.35; Ru -4.06 -0.73 1.96; Ru 4.07 -0.73 1.96; O 0.04 1.68 4.29; O -1.47 -0.81 4.29; O 1.43 -0.87 4.29; Ru -4.05 2.34 -0.08; Ru 0.00 -4.68 -0.08; Ru 4.05 2.34 -0.08; Ru 4.06 -0.79 -2.24; Ru -4.06 -0.79 -2.24; Ru 1.36 2.35 -4.38; Ru 1.35 -2.35 -4.38; Ru -2.71 0.00 -4.38; Ru 2.71 0.00 -4.39; Ru -1.36 2.35 -4.39; Ru -1.35 -2.35 -4.39; O -2.61 1.47 4.26; O 0.03 -2.99 4.26; O 2.58 1.52 4.26; Ru -5.41 0.00 -0.09; Ru 5.41 0.00 -0.10; O -4.02 -0.66 4.27; O 1.44 3.81 4.27; O 2.58 -3.16 4.27; Al -1.35 2.34 5.26; Al -1.35 -2.34 5.26; Al 2.70 0.00 5.26; O 4.09 -0.66 4.27; Ru 5.45 1.52 1.96; Ru -5.45 1.53 1.96; Ru 5.40 1.56 -2.24; Ru -5.40 1.56 -2.24; Al -4.05 2.34 3.96; Al 0.00 -4.68 3.96; Al 4.05 2.34 3.96; Al -2.70 0.00 5.52; Al 1.35 2.34 5.52; Al 1.35 -2.34 5.52; Ru 0.00 4.68 -4.38; Ru 4.06 2.34 -4.38; Ru -4.06 2.34 -4.38; O -1.34 0.88 6.43; O -0.09 -1.61 6.43; O 1.44 0.72 6.43; Ru 0.00 1.56 -6.51; Ru -1.35 -0.78 -6.51; Ru 1.35 -0.78 -6.51; Ru 5.41 0.00 -4.37; Ru -5.41 0.00 -4.38; Ru 6.71 -0.79 1.96; Ru -6.71 -0.80 1.96; O 5.50 1.47 4.27; O -2.63 -1.62 6.43; O -0.09 3.08 6.43; O 2.72 -1.47 6.43; Ru 6.77 -0.78 -2.24; Ru -6.77 -0.78 -2.24; Ru -2.70 1.56 -6.51; Ru 0.00 -3.12 -6.51; Ru 2.70 1.56 -6.51; Al 0.00 0.00 7.37; Al -5.41 0.00 5.25; O -2.63 3.06 6.42; O -1.34 -3.81 6.42; O 3.97 0.74 6.42; O -4.14 0.74 6.42; Ru 1.35 3.90 -6.52; Ru 2.71 -3.12 -6.52; Ru -4.06 -0.78 -6.52; Ru 4.06 -0.78 -6.52; Al 5.41 0.00 5.52; O 6.64 -0.82 4.27; Al -1.35 2.34 7.87; Al -1.35 -2.34 7.87; Al 2.70 0.00 7.87; O -5.40 -1.47 6.42; Ru 5.41 1.56 -6.52; Ru 0.00 0.00 -8.63; Al -4.05 -2.34 7.38; Al 0.00 4.68 7.38; Al 4.06 -2.34 7.38; O -1.27 -0.71 8.63; O 0.02 1.45 8.63; O 1.25 -0.75 8.63; Ru -2.70 0.00 -8.63; Ru 1.35 2.34 -8.63; Ru 1.35 -2.34 -8.63; Ru -1.35 -2.34 -8.67; Ru -1.35 2.34 -8.67; Ru 2.70 0.00 -8.67; O -2.81 1.60 8.63; O 2.79 1.64 8.63; O 0.02 -3.24 8.63; O -6.68 0.72 6.42; Ru 6.76 -0.78 -6.52; Al -5.41 0.00 7.87; O -4.03 -0.89 8.63; O 1.25 3.94 8.63; O 2.79 -3.05 8.63; O 4.08 -0.89 8.63; Ru -4.05 2.34 -8.64; Ru 0.00 -4.68 -8.64; Ru 4.06 2.34 -8.64; Al 0.00 0.00 9.95; Al -2.70 0.00 9.70; Al 1.35 2.34 9.70; Al 1.35 -2.34 9.70; Ru 5.41 0.00 -8.63; Ru -5.41 0.00 -8.66; O 5.30 1.60 8.63; Ru 0.01 1.56 -10.70; Ru -1.35 -0.77 -10.70; Ru 1.35 -0.79 -10.70; O -1.39 0.72 10.79; O 0.07 -1.57 10.79; O 1.33 0.84 10.79; Al -4.06 2.34 9.95; Al 0.00 4.68 9.95; Al -4.06 -2.34 9.95; O 6.85 -0.71 8.63; Al 5.41 0.00 9.69; Ru -2.71 1.56 -10.70; Ru 0.01 -3.13 -10.70; Ru 2.70 1.57 -10.70; O 0.07 3.12 10.79; O -2.73 -1.50 10.79; O 2.67 -1.62 10.79; Ru 1.35 3.90 -10.70; Ru -4.05 -0.78 -10.70; Ru 2.70 -3.12 -10.70; Ru 4.07 -0.78 -10.70; O -3.99 0.77 10.79; O 2.67 3.07 10.79; O 1.33 -3.84 10.79; O 4.13 0.77 10.79; Al -1.35 2.34 11.41; Al -1.35 -2.34 11.41; Al 2.71 0.00 11.41; Ru 5.40 1.56 -10.70; O 5.38 -1.50 10.79; Al -5.41 0.00 11.41; Ru 6.76 -0.77 -10.70; O 6.72 0.72 10.79"}, "notes_on_the_results": {"doubts": ["Some forms at the interface were set aside, since their host stayed below the clean cell's energy without the guest. So that cell isn't its own lowest form.", "A form at the interface that relaxed about 1.1 eV lower isn't counted, since in it the host took a lower form of its own, whose gain isn't in that figure."]}, "run_times": ["relaxations with the learned potential PET-MAD, which propose the guest's sites, 3 runs (96 to 164 atoms): 143 to 219 s each on 16 vCPUs (AMD EPYC, Intel Xeon).", "r²SCAN relaxation, 11 runs (96 to 164 atoms): 108 to 1,105 s each on 8 vCPUs (AMD EPYC, AMD EPYC 9755, Intel Xeon, Intel Xeon 6975P-C).", "r²SCAN single point, with a search for lower electronic states, in the DFT code, 6 runs (96 to 164 atoms): 427 to 854 s each on 16 vCPUs (AMD EPYC, Intel Xeon).", "PBEsol stresses of the perfect crystal, for its lattice, in the DFT code (2 atoms): 13 s on 16 vCPUs (AMD EPYC).", "PBEsol single point, with a search for lower electronic states, in the DFT code, 2 runs (96 atoms): 361 to 481 s each on 8 vCPUs (AMD EPYC).", "RPBE stresses of the perfect crystal, for its lattice, in the DFT code (2 atoms): 13 s on 16 vCPUs (AMD EPYC).", "RPBE single point, with a search for lower electronic states, in the DFT code, 2 runs (96 atoms): 391 to 418 s each on 8 vCPUs (AMD EPYC).", "PBEsol single point, with a search for lower electronic states, in the DFT code (164 atoms): 735 s on 16 vCPUs (Intel Xeon).", "PBEsol single point, with a search for lower electronic states, in the DFT code, 2 runs (164 atoms): 27 to 37 s each on one H200.", "RPBE single point, with a search for lower electronic states, in the DFT code (164 atoms): 532 s on 16 vCPUs (AMD EPYC).", "RPBE single point, with a search for lower electronic states, in the DFT code, 2 runs (164 atoms): 28 to 42 s each on one H200.", "r²SCAN relaxation (164 atoms): 19 s on one H200.", "r²SCAN relaxation, 2 runs (164 atoms): 437 to 443 s each on 16 vCPUs (AMD EPYC).", "r²SCAN relaxation (164 atoms): 18 s on one H100.", "r²SCAN single point, with a search for lower electronic states, in the DFT code (164 atoms): 70 s on one H200.", "r²SCAN single point, with a search for lower electronic states, in the DFT code, 2 runs (164 atoms): 77 to 78 s each on one H100.", "PBEsol single point, with a search for lower electronic states, in the DFT code, 2 runs (164 atoms): 40 to 45 s each on one H100.", "RPBE single point, with a search for lower electronic states, in the DFT code, 2 runs (164 atoms): 42 to 45 s each on one H100."]}